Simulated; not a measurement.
{"formula": "YRuSn", "space_group": "P4/nmm", "property": "relaxed structure and formation energy", "method": {"name": "r²SCAN", "program": "dft", "known_error": "On alloys and other crystals with few anions or none in our tests, it missed measured formation enthalpies by 0.05 eV per atom and volumes by 1.5% on average. Its competing phases and elements may have used one too. Put on one zero, their energies agreed within 0.13 meV per atom in nine of ten, but about one magnetic run in fifty ended in another state."}, "notes": ["A learned potential took the relaxation's first steps, and DFT finished it. No distortion of lower symmetry was looked for, except any that an order of spins or orbitals brings, so the crystal may be unstable against one.", "The values with spin–orbit coupling rest on a further run, with no atom moved. All the others leave it out.", "The hull is built from a list of measured and predicted phases of these elements, in the same method. Most of those were relaxed by a learned potential and then loosely by DFT, which in a few left the potential's cell as it was.", "In our tests the cohesive energies of 22 transition metals missed by 0.4 eV per atom on average, and a compound carries its elements' errors in proportion.", "The states at the Fermi level are averaged over about 0.1 eV.", "r²SCAN puts grey tin, the reference for Sn, about 0.1 eV per atom too far below white tin, the metal (against the real difference in Mehl et al., arXiv:2010.07168). So a metal's formation energy can be about 0.1 eV too high for each Sn atom, as our fit to measured intermetallics also finds, with a wide scatter. That changes its energy above the hull only where elemental Sn is a competing phase."], "structure": {"origin_choice": 2, "cell": {"a": 4.509, "c": 6.72}, "sites": [["Y", "2c", 0.25, 0.25, 0.2848], ["Ru", "2a", 0.75, 0.25, 0], ["Sn", "2c", 0.25, 0.25, 0.7779]], "relaxed_in": "r²SCAN", "before_relaxation": {"source": "a calculated one from the Alexandria database", "space_group": "P4/nmm", "origin_choice": 2, "cell": {"a": 4.52, "c": 6.75}, "sites": [["Y", "2c", 0.25, 0.25, 0.2874], ["Ru", "2a", 0.75, 0.25, 0], ["Sn", "2c", 0.25, 0.25, 0.7756]]}}, "values": {"formation_energy_eV_per_atom": -0.623, "energy_above_hull_meV_per_atom": 0, "cohesive_energy_eV_per_atom": 5.18, "band_gap_eV": 0.0, "states_at_fermi_level_per_eV_per_atom": 0.65, "unenhanced_sommerfeld_coefficient_mJ_per_K2_per_mol_of_atoms": 1.52, "density_g_per_cm3": 7.5, "volume_Å3_per_atom": 22.77, "magnetic_order": "none", "formation_energy_with_spin_orbit_eV_per_atom": -0.623, "band_gap_with_spin_orbit_eV": 0.0, "states_at_fermi_level_with_spin_orbit_per_eV_per_atom": 0.65, "dimensions_of_bonding": 3, "is_polar": false, "nearest_neighbours_Å": {"Ru–Sn": 2.7, "Y–Ru": 2.96}, "neighbours": {"Y": "4 Ru at 2.96 Å and 6 Sn (4 at 3.22, 1 at 3.31 and 1 at 3.41 Å)", "Ru": "4 Sn at 2.70 Å, 4 Y at 2.96 Å and 4 Ru at 3.19 Å", "Sn": "4 Ru at 2.70 Å and 6 Y (4 at 3.22, 1 at 3.31 and 1 at 3.41 Å)"}, "lowest_mixture_of_other_formulas": [{"formula": "Y2RuSn2", "space_group": "C2/m", "share_of_atoms": 0.833, "formation_energy_eV_per_atom": -0.7, "structure_is_from": "Alexandria"}, {"formula": "Ru", "share_of_atoms": 0.167}], "energy_above_that_mixture_meV_per_atom": -40}, "notes_on_the_results": {"notes": ["The formation energy is relative to hcp Y (ferromagnetic in r²SCAN, unlike the real metal; the moments lower it by about 40 meV per atom), hcp Ru and grey Sn.", "Learned potentials relaxed some other structures of this formula and put them higher, and DFT didn't calculate them, so one may still be lower. The nearest are in space groups Pnma and C2/m, and are estimated to lie about 20 and 130 meV per atom higher.", "The relaxed crystal is itself among the listed phases, one from Alexandria.", "No lower state came from starting with parallel or opposed spins."]}, "run_times": {"relaxation_and_ground_state": ["The learned potential PET-MAD, first guess at the structure, which DFT may not use (6 atoms): 21 s on 4 vCPUs (AMD EPYC).", "r²SCAN single point, 15 runs: from 7 s (6 atoms, 256 k-points, light settings) to 24 s (12 atoms, 128 k-points, spin-polarised, light settings) on 4 vCPUs (AMD EPYC), summing to 3.8 min.", "r²SCAN single point (12 atoms, 128 k-points, spin-polarised, light settings): 15 s on 16 vCPUs (AMD EPYC).", "r²SCAN relaxation (6 atoms, 256 k-points, 5 steps): 20 s on 4 vCPUs (AMD EPYC).", "r²SCAN single point with band energies (6 atoms, 288 k-points, bands at 160 k-points): 14 s on 4 vCPUs (AMD EPYC).", "r²SCAN single point with density of states (6 atoms, 245 k-points, 1,960-point k-mesh for the density of states): 16 s on 4 vCPUs (AMD EPYC).", "r²SCAN+SOC single point with density of states (6 atoms, 245 k-points, 1,960-point k-mesh for the density of states): 21 s on 16 vCPUs (AMD EPYC).", "Together these used 29 vCPU-minutes."]}}